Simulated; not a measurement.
{"subject": "A step of wet etching: the Al–O bond of Al(OH)₂(H₂O)–OSi(OH)₃, attacked in water by NH₂OH, by its O, with 3 further water molecules", "context": "The cluster is a free molecule that stands for one site of a silicate of Al, with no lattice to hold it. A metal starts with at most four neighbours here, fewer than it has in many solids, and so may react far more easily than its film. Its levels include its uptake of water, which is taken to be fast, so they aren't like for like with a nonmetal's. It can take up only the case's own few waters, which it shares with any second metal, so it may still have too few. The etchant is met in hydroxylamine strippers. Clusters and etchants are crossed systematically, so this needn't be a workable etch, and one step's rate isn't a film's etch rate.", "cluster_smiles": "O[Si](O)(O)[O:2][Al:1]([OH])([OH])<-[OH2]", "etchant_smiles": "[OH:3]N", "numbered_atoms": "1 is the centre, 2 leaves it, and 3 or an atom like it attacks. Protons on N, O, S and halogens are free to move, so the names are of the starting forms.", "total_charge": 0, "method": {"search": "A learned potential (OrbMol-v2), with a correction for the solvent that we fitted to DFT, searched at random for the complexes, intermediates and saddles, with protons passing directly or by way of the other molecules. It kept only paths on which the named etchant breaks the named bond, though a water may bind the centre too, and which leave the cluster's other bonds whole. So an attack by another of the molecules, on another bond or on a capping group may be faster. It also left out structures with a further bridge to a metal, which can be much lower. Most of that search ran on a quicker network that we taught to copy the potential, which then refined the lowest. A second search tried more of the waters on each metal, and other ways of sharing them and their protons, at the minima and saddles of the likelier paths, and a third did so again at those that then seemed to decide the barrier. DFT converged those that seemed clearly lower, and ωB97M-V chose among them. B3LYP-D4 binds each of a metal's ligands about 10 kJ/mol more weakly than ωB97M-V. That, and its liking for H₃O⁺, were then allowed for in choosing those forms, the paths and the side wells. All structures are closed shells, so no path by way of radicals, or of the solid's own electrons and holes, was searched.", "structures_and_vibrations": "B3LYP-D4 in PySCF, in a C-PCM continuum of water with SMD's radii (but at least 2 Å for metals), then converged the lowest candidates, followed each saddle downhill to both its ends by relaxations in short steps, and gave the vibrations, by differences of its forces. Its basis is def2-SVP on H to F, and def2-TZVP on heavier atoms without the main groups' f functions, with diffuse functions on N, chalcogens and halogens. Every structure, vibration and energy here is from DFT or beyond. ", "energies": "Final energies are single points by PySCF, in the def2-TZVPD basis with density fitting, in SMD's continuum of water at 25 °C, with SMD18's radii for Br and I and at least 2 Å for each metal. Elements past Kr have def2's scalar-relativistic core potentials, and there is no other relativity, no spin–orbit coupling and no counterpoise correction. The second continuum is C-PCM, with 1.2 times the van der Waals radii (1.32 Å for H, and at least 2.4 Å for metals) and no surface tensions. The values in a vacuum are on the same structures. There most ions with two or more negative charges don't bind their last electrons, which only the basis holds in. CCSD(T) is a composite estimate of its basis limit in a vacuum, with ωB97M-V's solvation energy added: Hartree–Fock in quadruple zeta, MP2's correlation extrapolated from triple and quadruple zeta (both by PySCF), and Psi4's DLPNO-CCSD(T) less its local MP2 in triple zeta, with its normal cut-offs, but for a tight one on pairs and looser ones on triples. The bases are jun-cc-pV(n+d)Z for H, B to F and Al to Cl, cc-pwCVnZ for the d block, and aug-cc-pwCVnZ less its highest diffuse shell for the heavier p block, with core potentials from Cu on. The d block's outer cores and the heavier p block's d shells are correlated, and other cores are frozen. On 14 small reactions of ours, the local approximation was 0.014 eV (0.6% of their mean size) from canonical CCSD(T) on average, and at most 0.04 eV (3%), and bound every complex a little too weakly.", "charges_and_bond_orders": "Charges, Wiberg's bond orders (both in intrinsic atomic orbitals) and frontier levels are ωB97M-V's in SMD. Atoms are numbered by their lines in that point's own structure, and angles are in degrees.", "free_energies": "A free energy adds to each method's energy the zero-point and thermal terms of a rigid rotor and harmonic oscillator, with Grimme's free-rotor entropy for soft modes, at 1 mol/L. Each state is the lowest arrangement that was found for it, with no symmetry number or entropy of conformers, so values are for one bond. Changes of conformer and of hydrogen bonds, the moves of protons away from an intermediate's centre or within the reactants' and products' complexes, and a metal's uptake of water are all taken to be fast.", "barriers_and_rates": "The barrier is the largest rise in free energy along the path, from the separate reactants, their complex, or any intermediate that is reached before that rise's top. B3LYP-D4, with estimated thermal terms, judges which minima off the path are so reached. But where such a minimum seemed deep enough to raise the barrier, and its way in lay within about 30 kJ/mol of that top, ωB97M-V at 25 °C settles it for all methods. Every method's barrier is along the path that is lowest by ωB97M-V, which needn't be its own lowest. Rates are Eyring's, with no tunnelling or recrossing. The continuum is that of pure water at 25 °C at every temperature, which is a rough stand-in for a hot or concentrated bath, and its own entropy is counted in the energy. Bringing molecules together costs a gas's entropy here, so a barrier from the separate reactants probably grows too fast with temperature, by roughly 15 kJ/mol in 100 K, and these rates give no reliable activation energy."}, "known_errors": "These calculations missed their check against measurements, in every method. On 31 measured rates of molecules in water, ωB97M-V's barriers are 13 kJ/mol (17%) off on average, which is over a hundredfold in rate. It orders 49 of 53 clearly different pairs of molecules' rates rightly, but its differences are about as far off as the measured ones are large. Against 19 etch rates of Si, Ge and their compounds, each taken as one site's barrier, it's 27 kJ/mol (30%) off, and orders only 16 of 21 clear pairs rightly, so it doesn't predict selectivities. Its 22 activation energies are 30 kJ/mol (51%) too low on average. No molecule tested an oxidation, fluoride's attack on Si, or any bond of Si or Ge but Si–O, and nothing tested HfO₂, ZrO₂, a low-k film or any III–V compound but AlN. For metals, ωB97M-V's barriers are 15 kJ/mol (29%) too low on average for eight exchanges on dissolved Al and Ga. Against nine etch rates of metals' oxides they are 44 (54%) too low, and order only 8 of 14 clear pairs rightly. In our own tests, three new searches in place of the one, with an earlier and less thorough way of following them up, moved 102 barriers by 4 kJ/mol (6%) on average, 13 of them by over 10, and by at most 26. Converging and vibrating the structures again in a triple-zeta basis on every atom moved 21 smaller cases' barriers by 1.2 kJ/mol (1.4%) on average, and by at most 4. The forces leave out the grid's response. Adding it, on a finer grid, moved 34 structures' free energies by 0.3 kJ/mol on average (0.4% of a typical barrier), and by at most 3.", "separate_reactants": {"about": "The zero of every level is the cluster alone at 1 mol/L, and the etchant together with its waters at 1 mol/L, each in the continuum. Its metal has taken up no more water there, so the other levels include any that it then binds.", "cluster": {"centre": "Al2", "centre's_charge": 1.58, "centre's_neighbours": [{"atoms": "Al2–O5", "group": "O(Si), which leaves", "length_ang": 1.746, "bond_order": 0.56, "charge": -1.08, "hydrogen_bonds_accepted": 0}, {"atoms": "Al2–O1", "group": "OH", "length_ang": 1.735, "bond_order": 0.66, "charge": -0.99, "hydrogen_bonds_accepted": 0, "angle_from_the_leaving_atom": 117}, {"atoms": "Al2–O3", "group": "OH", "length_ang": 1.735, "bond_order": 0.66, "charge": -0.99, "hydrogen_bonds_accepted": 0, "angle_from_the_leaving_atom": 111}, {"atoms": "Al2–O4", "group": "OH₂", "length_ang": 1.889, "bond_order": 0.37, "charge": -0.72, "hydrogen_bonds_accepted": 0, "angle_from_the_leaving_atom": 98}], "highest_filled_eV": -10.998, "lowest_empty_eV": 0.437}, "etchant_with_its_waters": {"molecules": "H₃NO + 3 H₂O", "highest_filled_eV": -10.059}}, "mechanism": "binding first: the metal takes a new group, beside its waters or in place of one, and the bond breaks afterwards", "lowest_path_found": [{"point": "the reactants' complex", "molecules": "AlSiH₆O₇⁻ + H₄NO⁺ + 3 H₂O", "free_energy_at_25_C_kJ_per_mol": {"ωB97M-V": -26.9, "PBE0-D3(BJ)": -37.5, "r²SCAN-D4": -39.9, "LC-ωPBE-D3(BJ)": -28.9, "ωB97M-V in C-PCM": -35.5}, "energy_without_thermal_terms_by_ωB97M-V_kJ_per_mol": -99.6, "centre": "Al6", "centre's_charge": 1.54, "centre's_neighbours": [{"atoms": "Al6–O5", "group": "O(Si), which leaves", "length_ang": 1.742, "bond_order": 0.58, "charge": -1.07, "hydrogen_bonds_accepted": 0}, {"atoms": "Al6–O7", "group": "OH", "length_ang": 1.762, "bond_order": 0.6, "charge": -0.94, "hydrogen_bonds_accepted": 1, "angle_from_the_leaving_atom": 107}, {"atoms": "Al6–O8", "group": "OH", "length_ang": 1.793, "bond_order": 0.51, "charge": -0.89, "hydrogen_bonds_accepted": 2, "angle_from_the_leaving_atom": 111}, {"atoms": "Al6–O14", "group": "OH", "length_ang": 1.768, "bond_order": 0.58, "charge": -0.94, "hydrogen_bonds_accepted": 1, "angle_from_the_leaving_atom": 111}]}, {"point": "saddle 1", "what": "Between the two ends of its descents, Al6–O10 forms.", "unstable_mode_per_cm": "108i", "that_mode_mostly_changes": ["Al6–O10"], "free_energy_at_25_C_kJ_per_mol": {"ωB97M-V": 14.5, "PBE0-D3(BJ)": 6.5, "r²SCAN-D4": -0.5, "LC-ωPBE-D3(BJ)": 13.1, "ωB97M-V in C-PCM": 13.5}, "energy_without_thermal_terms_by_ωB97M-V_kJ_per_mol": -63.8, "centre": "Al6", "centre's_charge": 1.5, "centre's_neighbours": [{"atoms": "Al6–O5", "group": "O(Si), which leaves", "length_ang": 1.743, "bond_order": 0.57, "charge": -1.07, "hydrogen_bonds_accepted": 0}, {"atoms": "Al6–O7", "group": "OH₂", "length_ang": 1.886, "bond_order": 0.39, "charge": -0.73, "hydrogen_bonds_accepted": 0, "angle_from_the_leaving_atom": 96}, {"atoms": "Al6–O8", "group": "OH", "length_ang": 1.755, "bond_order": 0.61, "charge": -0.95, "hydrogen_bonds_accepted": 1, "angle_from_the_leaving_atom": 118}, {"atoms": "Al6–O9", "group": "OH", "length_ang": 1.749, "bond_order": 0.62, "charge": -0.96, "hydrogen_bonds_accepted": 1, "angle_from_the_leaving_atom": 116}, {"atoms": "Al6–O10", "group": "O(N)", "length_ang": 2.795, "bond_order": 0.12, "charge": -0.62, "hydrogen_bonds_accepted": 2, "angle_from_the_leaving_atom": 83}]}, {"point": "intermediate 1", "what": "an intermediate with the bond whole, and a new group other than water on the metal", "molecules": "AlSiH₈NO₇ + 4 H₂O", "free_energy_at_25_C_kJ_per_mol": {"ωB97M-V": -23.0, "PBE0-D3(BJ)": -32.1, "r²SCAN-D4": -33.4, "LC-ωPBE-D3(BJ)": -24.8, "ωB97M-V in C-PCM": -29.8}, "energy_without_thermal_terms_by_ωB97M-V_kJ_per_mol": -95.5, "centre": "Al6", "centre's_charge": 1.52, "centre's_neighbours": [{"atoms": "Al6–O5", "group": "O(Si), which leaves", "length_ang": 1.736, "bond_order": 0.58, "charge": -1.07, "hydrogen_bonds_accepted": 0}, {"atoms": "Al6–O7", "group": "OH", "length_ang": 1.754, "bond_order": 0.6, "charge": -0.94, "hydrogen_bonds_accepted": 1, "angle_from_the_leaving_atom": 109}, {"atoms": "Al6–O8", "group": "OH", "length_ang": 1.762, "bond_order": 0.59, "charge": -0.94, "hydrogen_bonds_accepted": 1, "angle_from_the_leaving_atom": 106}, {"atoms": "Al6–O10", "group": "O(N)", "length_ang": 1.812, "bond_order": 0.52, "charge": -0.67, "hydrogen_bonds_accepted": 0, "angle_from_the_leaving_atom": 111}]}, {"point": "saddle 2", "what": "Between the two ends of its descents, H20 moves from O12 to O5 and H26 moves from O7 to O12.", "unstable_mode_per_cm": "302i", "that_mode_mostly_changes": ["O5–H20", "O12–H20"], "free_energy_at_25_C_kJ_per_mol": {"ωB97M-V": 29.1, "PBE0-D3(BJ)": 20.2, "r²SCAN-D4": 5.8, "LC-ωPBE-D3(BJ)": 25.8, "ωB97M-V in C-PCM": 25.9}, "energy_without_thermal_terms_by_ωB97M-V_kJ_per_mol": -44.7, "centre": "Al6", "centre's_charge": 1.44, "centre's_neighbours": [{"atoms": "Al6–O5", "group": "O(Si), which leaves", "length_ang": 1.94, "bond_order": 0.37, "charge": -0.99, "hydrogen_bonds_accepted": 1}, {"atoms": "Al6–O7", "group": "OH", "length_ang": 1.817, "bond_order": 0.53, "charge": -0.93, "hydrogen_bonds_accepted": 1, "angle_from_the_leaving_atom": 88}, {"atoms": "Al6–O8", "group": "OH", "length_ang": 1.794, "bond_order": 0.55, "charge": -0.92, "hydrogen_bonds_accepted": 1, "angle_from_the_leaving_atom": 91}, {"atoms": "Al6–O9", "group": "OH", "length_ang": 1.807, "bond_order": 0.54, "charge": -0.94, "hydrogen_bonds_accepted": 1, "angle_from_the_leaving_atom": 89}, {"atoms": "Al6–O10", "group": "O(N)", "length_ang": 1.956, "bond_order": 0.41, "charge": -0.65, "hydrogen_bonds_accepted": 0, "angle_from_the_leaving_atom": 178}], "other_changing_bonds": [{"atoms": "O5–H20", "length_ang": 1.31, "bond_order": 0.32}, {"atoms": "O7–H26", "length_ang": 1.578, "bond_order": 0.17}, {"atoms": "O12–H20", "length_ang": 1.126, "bond_order": 0.51}, {"atoms": "O12–H26", "length_ang": 1.025, "bond_order": 0.66}]}, {"point": "intermediate 2", "what": "an intermediate with the bond whole, and a new group other than water on the metal", "molecules": "AlSiH₁₀NO₈ + 3 H₂O", "free_energy_at_25_C_kJ_per_mol": {"ωB97M-V": 6.0, "PBE0-D3(BJ)": 1.7, "r²SCAN-D4": -7.6, "LC-ωPBE-D3(BJ)": 4.5, "ωB97M-V in C-PCM": -2.8}, "energy_without_thermal_terms_by_ωB97M-V_kJ_per_mol": -66.8, "centre": "Al6", "centre's_charge": 1.45, "centre's_neighbours": [{"atoms": "Al6–O5", "group": "OH(Si), which leaves", "length_ang": 2.04, "bond_order": 0.3, "charge": -0.87, "hydrogen_bonds_accepted": 0}, {"atoms": "Al6–O7", "group": "OH", "length_ang": 1.784, "bond_order": 0.57, "charge": -0.98, "hydrogen_bonds_accepted": 0, "angle_from_the_leaving_atom": 90}, {"atoms": "Al6–O8", "group": "OH", "length_ang": 1.787, "bond_order": 0.56, "charge": -0.92, "hydrogen_bonds_accepted": 1, "angle_from_the_leaving_atom": 88}, {"atoms": "Al6–O9", "group": "OH", "length_ang": 1.794, "bond_order": 0.54, "charge": -0.93, "hydrogen_bonds_accepted": 1, "angle_from_the_leaving_atom": 87}, {"atoms": "Al6–O10", "group": "O(N)", "length_ang": 1.924, "bond_order": 0.42, "charge": -0.67, "hydrogen_bonds_accepted": 0, "angle_from_the_leaving_atom": 177}]}, {"point": "saddle 3", "what": "Between the two ends of its descents, Al6–O5 breaks.", "unstable_mode_per_cm": "70i", "that_mode_mostly_changes": ["O5–Al6"], "free_energy_at_25_C_kJ_per_mol": {"ωB97M-V": 12.5, "PBE0-D3(BJ)": 8.4, "r²SCAN-D4": 0.9, "LC-ωPBE-D3(BJ)": 12.1, "ωB97M-V in C-PCM": 7.5}, "energy_without_thermal_terms_by_ωB97M-V_kJ_per_mol": -62.3, "centre": "Al6", "centre's_charge": 1.48, "centre's_neighbours": [{"atoms": "Al6–O5", "group": "OH(Si), which leaves", "length_ang": 2.547, "bond_order": 0.15, "charge": -0.88, "hydrogen_bonds_accepted": 0}, {"atoms": "Al6–O7", "group": "OH", "length_ang": 1.764, "bond_order": 0.58, "charge": -0.93, "hydrogen_bonds_accepted": 1, "angle_from_the_leaving_atom": 81}, {"atoms": "Al6–O8", "group": "OH", "length_ang": 1.764, "bond_order": 0.59, "charge": -0.94, "hydrogen_bonds_accepted": 1, "angle_from_the_leaving_atom": 79}, {"atoms": "Al6–O9", "group": "OH", "length_ang": 1.784, "bond_order": 0.54, "charge": -0.9, "hydrogen_bonds_accepted": 2, "angle_from_the_leaving_atom": 80}, {"atoms": "Al6–O10", "group": "O(N)", "length_ang": 1.847, "bond_order": 0.49, "charge": -0.66, "hydrogen_bonds_accepted": 0, "angle_from_the_leaving_atom": 177}]}, {"point": "the products' complex", "molecules": "AlH₆NO₄ + SiH₄O₄ + 3 H₂O", "free_energy_at_25_C_kJ_per_mol": {"ωB97M-V": -6.1, "PBE0-D3(BJ)": -17.5, "r²SCAN-D4": -18.6, "LC-ωPBE-D3(BJ)": -8.6, "ωB97M-V in C-PCM": -9.1}, "energy_without_thermal_terms_by_ωB97M-V_kJ_per_mol": -75.5, "centre": "Al6", "centre's_charge": 1.54, "centre's_neighbours": [{"atoms": "Al6–O5", "group": "OH(Si), which leaves", "length_ang": 3.846, "bond_order": 0, "charge": -0.94, "hydrogen_bonds_accepted": 0}, {"atoms": "Al6–O7", "group": "OH", "length_ang": 1.757, "bond_order": 0.59, "charge": -0.93, "hydrogen_bonds_accepted": 1}, {"atoms": "Al6–O8", "group": "OH", "length_ang": 1.756, "bond_order": 0.61, "charge": -0.94, "hydrogen_bonds_accepted": 1}, {"atoms": "Al6–O9", "group": "OH", "length_ang": 1.757, "bond_order": 0.59, "charge": -0.93, "hydrogen_bonds_accepted": 1}, {"atoms": "Al6–O10", "group": "O(N)", "length_ang": 1.819, "bond_order": 0.49, "charge": -0.63, "hydrogen_bonds_accepted": 1}]}], "barrier": {"at_25_C_kJ_per_mol": {"ωB97M-V": 55.9, "PBE0-D3(BJ)": 57.8, "r²SCAN-D4": 45.7, "LC-ωPBE-D3(BJ)": 54.7, "ωB97M-V in C-PCM": 61.4}, "range_over_the_methods_kJ_per_mol": 15.7, "that_range_as_percent_of_ωB97M-V's_barrier": 28, "by_ωB97M-V_it_runs": "from the reactants' complex to saddle 2", "its_parts_by_ωB97M-V_kJ_per_mol": {"energy_in_a_vacuum": 98.6, "the_continuum": -43.7, "zero_point_energy": -3.8, "thermal_enthalpy": -4.7, "minus_T_times_entropy": 9.6}, "the_same_rise_by_the_structures'_B3LYP-D4_kJ_per_mol": 64.7}, "rates": [{"celsius": 25, "barrier_by_ωB97M-V_kJ_per_mol": 55.9, "log10_of_the_rate_per_second_with_1_mol_per_L_of_etchant": {"ωB97M-V": 3.0, "PBE0-D3(BJ)": 2.7, "r²SCAN-D4": 4.8, "LC-ωPBE-D3(BJ)": 3.2, "ωB97M-V in C-PCM": 2.0}}, {"celsius": 80, "barrier_by_ωB97M-V_kJ_per_mol": 57.7, "log10_of_the_rate_per_second_with_1_mol_per_L_of_etchant": {"ωB97M-V": 4.3, "PBE0-D3(BJ)": 4.1, "r²SCAN-D4": 5.9, "LC-ωPBE-D3(BJ)": 4.5, "ωB97M-V in C-PCM": 3.5}}], "net_reaction": {"about": "That bond's reaction with the neutral reagent, between separate molecules in the continuum with no explicit water, each at 1 mol/L but for water, which is pure. The form of N[O][Al]([OH])([OH])<-[OH2] that is used has NH₃(O) and OH(Al) in place of the named form's NH₂(O) and OH₂(Al), since none was found that is clearly lower by ωB97M-V. Against eight measured equilibria, ωB97M-V's net reactions are 28 kJ/mol (109%) too favourable for the four in which HF replaces a borate's OH, and 6 (47%) off on average for the rest.", "smiles": "NO + [OH][Al]([OH])(<-[OH2])[O][Si](O)(O)O >> N[O][Al]([OH])([OH])<-[OH2] + O[Si](O)(O)O", "free_energy_at_25_C_kJ_per_mol": {"ωB97M-V": -6.5, "PBE0-D3(BJ)": -9.3, "r²SCAN-D4": -9.6, "LC-ωPBE-D3(BJ)": -9.6, "CCSD(T)": -4.4, "ωB97M-V in C-PCM": -4.9}, "energy_without_thermal_terms_by_ωB97M-V_kJ_per_mol": -3.4}, "other_saddles_or_held_points": {"about": "These are the structures' own B3LYP-D4 energies, with no thermal terms, above the reactants' complex. None is on the paths above.", "list": [{"between": ["the reactants' complex", "an intermediate with the bond whole, and a new group other than water on the metal"], "is_a_saddle": true, "energy_kJ_per_mol": 45.2, "changing_bonds_ang": ["Al–O 2.79"]}, {"between": ["intermediate 2", "an intermediate with the bond whole, and a new group other than water on the metal"], "is_a_saddle": true, "energy_kJ_per_mol": 78.6, "changing_bonds_ang": ["O–H 1.26", "O–H 1.66", "O–H 1.16"]}, {"between": ["the reactants' complex", "intermediate 2"], "is_a_saddle": true, "energy_kJ_per_mol": 87.2, "changing_bonds_ang": ["O–H 1.29", "Al–O 2.06", "O–H 1.56", "O–H 1.15", "O–H 1.03"]}]}, "starts_in_the_search": 10472, "series": ["M(OH)₂(H₂O)–OSi(OH)₃, in which what changes is the element M", "Al(OH)₂(H₂O)–OSi(OH)₃ with each etchant"], "structures_ang": {"the separate cluster": ["O 0.134 1.216 2.750", "Al 0.740 0.417 1.334", "O 2.472 0.324 1.316", "O 0.028 -1.332 1.302", "O 0.112 0.955 -0.204", "Si -0.574 0.390 -1.535", "O 0.335 0.539 -2.889", "O -0.872 -1.205 -1.175", "O -1.940 1.174 -1.977", "H -0.822 1.285 2.871", "H 2.945 0.291 2.158", "H -0.344 -1.583 0.410", "H 0.518 -2.089 1.665", "H 1.223 0.153 -2.888", "H -1.303 -1.795 -1.811", "H -2.653 1.261 -1.327"], "the reactants' complex": ["O -1.360 0.596 3.135", "Si 0.175 0.651 2.564", "O 0.861 -0.832 2.728", "O 0.995 1.660 3.583", "O 0.232 1.166 1.044", "Al -0.505 1.107 -0.534", "O -1.858 2.235 -0.497", "O -1.045 -0.553 -0.939", "O -3.086 2.263 1.885", "O 0.007 -1.450 -3.154", "N 1.296 -0.903 -3.029", "O 0.341 -2.361 0.521", "O 2.494 -2.576 -1.161", "O 0.685 1.406 -1.806", "H -2.011 1.226 2.723", "H 0.688 -1.460 1.984", "H 1.943 1.775 3.425", "H -2.419 2.312 -1.281", "H -1.991 -0.738 -0.855", "H -2.672 2.309 0.978", "H -3.043 3.167 2.230", "H -0.478 -1.148 -2.315", "H 1.715 -0.874 -3.966", "H 1.877 -1.508 -2.389", "H -0.185 -3.164 0.654", "H -0.231 -1.745 -0.014", "H 1.762 -2.553 -0.495", "H 3.265 -2.204 -0.706", "H 1.216 0.082 -2.623", "H 1.334 2.113 -1.689"], "saddle 1": ["O -1.975 1.530 -1.161", "Si -1.203 1.857 0.237", "O -2.024 1.256 1.552", "O -1.184 3.502 0.338", "O 0.255 1.199 0.285", "Al 1.173 -0.235 -0.089", "O 2.444 -0.039 1.291", "O 2.186 -0.229 -1.522", "O 0.445 -1.760 0.361", "O -0.624 -0.390 -2.224", "N 0.185 -0.002 -3.285", "O 1.317 -0.031 3.600", "O -0.926 -2.971 -1.831", "O -0.951 -1.114 2.616", "H -1.515 0.778 -1.665", "H -2.949 1.514 1.675", "H -0.931 3.896 1.186", "H 3.198 -0.651 1.309", "H 2.989 0.309 -1.511", "H 1.131 0.867 3.916", "H -0.067 -2.257 -0.305", "H 1.175 0.011 -2.930", "H 0.107 -0.654 -4.080", "H -0.066 0.938 -3.627", "H 0.432 -0.410 3.333", "H 2.056 -0.002 2.240", "H -1.873 -3.147 -1.724", "H -0.864 -2.004 -2.085", "H -1.433 -0.316 2.308", "H -0.503 -1.446 1.794"], "intermediate 1": ["O 1.933 -0.457 2.184", "Si 1.816 0.528 0.883", "O 2.339 -0.358 -0.401", "O 2.896 1.773 0.996", "O 0.328 1.087 0.682", "Al -1.383 0.794 0.665", "O -1.988 0.868 2.309", "O -2.047 1.923 -0.513", "O 1.745 0.760 -2.755", "O -1.753 -0.908 0.165", "N -1.393 -1.452 -1.068", "O -0.237 -0.573 3.790", "O 1.040 -2.745 -0.704", "O -1.002 0.830 -2.741", "H 1.147 -0.508 2.791", "H 2.170 0.039 -1.301", "H 2.729 2.452 1.666", "H -2.923 0.687 2.475", "H -3.010 1.983 -0.589", "H 2.011 0.230 -3.522", "H 0.758 0.806 -2.801", "H -1.274 -0.716 -1.805", "H -2.133 -2.097 -1.374", "H -0.492 -1.994 -0.969", "H -0.080 -0.115 4.629", "H -0.928 -0.032 3.321", "H 1.596 -1.942 -0.551", "H 1.067 -3.235 0.132", "H -1.430 1.386 -2.035", "H -1.502 0.986 -3.557"], "saddle 2": ["O -2.748 1.153 -1.369", "Si -2.396 -0.338 -0.793", "O -3.763 -0.742 0.037", "O -2.124 -1.426 -1.989", "O -1.074 -0.316 0.152", "Al 0.776 -0.774 -0.209", "O 1.064 -0.809 1.584", "O 1.018 0.760 -1.108", "O 0.213 -2.242 -1.101", "O 2.655 -1.183 -0.572", "N 3.175 -2.382 -0.113", "O -0.875 0.595 2.374", "O -0.539 3.142 1.808", "O -0.616 2.758 -0.888", "H -2.024 1.824 -1.274", "H -3.860 -1.669 0.302", "H -1.241 -1.875 -1.820", "H 1.976 -0.681 1.876", "H 3.120 -2.464 0.916", "H -1.137 0.227 1.342", "H 0.829 -2.622 -1.741", "H 4.168 -2.459 -0.377", "H 2.684 -3.200 -0.511", "H 1.901 0.920 -1.466", "H -0.700 1.582 2.249", "H 0.031 0.118 2.337", "H 0.326 3.505 2.050", "H -0.536 3.095 0.816", "H -0.380 3.473 -1.498", "H 0.078 2.029 -1.014"], "intermediate 2": ["O -2.570 1.345 -0.978", "Si -2.319 -0.230 -0.655", "O -3.605 -0.762 0.210", "O -2.165 -1.186 -1.953", "O -0.896 -0.400 0.194", "Al 0.966 -1.064 -0.311", "O 1.190 -1.662 1.355", "O 1.348 0.608 -0.815", "O 0.170 -2.135 -1.510", "O 2.761 -1.626 -0.717", "N 3.218 -2.696 0.041", "O -0.874 0.969 2.381", "O -0.477 3.480 1.461", "O -0.238 2.641 -1.124", "H -1.755 1.899 -1.124", "H -4.001 -0.162 0.860", "H -1.266 -1.659 -1.952", "H 0.407 -1.815 1.898", "H 3.109 -3.592 -0.460", "H -0.854 0.118 1.073", "H 0.757 -2.545 -2.159", "H 2.657 -2.729 0.922", "H 4.215 -2.579 0.269", "H 2.270 0.766 -1.060", "H -0.716 1.913 2.108", "H -0.119 0.731 2.941", "H -0.394 3.289 0.493", "H -1.275 4.024 1.544", "H 0.035 3.181 -1.880", "H 0.424 1.877 -1.050"], "saddle 3": ["O 1.530 -0.838 2.926", "Si 2.515 -0.408 1.701", "O 3.794 0.435 2.288", "O 3.223 -1.642 0.905", "O 1.558 0.456 0.675", "Al -0.917 0.066 0.216", "O -0.779 -0.817 1.736", "O -0.853 1.829 0.240", "O -0.204 -0.717 -1.220", "O -2.730 -0.202 -0.019", "N -3.429 0.283 -1.118", "O 1.468 -2.798 -0.762", "O -2.831 2.990 -1.068", "O 1.986 0.649 -1.973", "H 0.574 -0.890 2.616", "H 3.620 1.146 2.922", "H 2.621 -2.140 0.286", "H -1.577 -1.237 2.084", "H 0.026 2.219 0.338", "H 1.896 0.617 -0.244", "H -0.826 -1.035 -1.889", "H -3.347 1.336 -1.187", "H -4.423 0.034 -1.019", "H -3.090 -0.136 -1.998", "H 0.818 -2.061 -0.920", "H 0.960 -3.493 -0.318", "H -2.035 2.706 -0.534", "H -3.383 3.505 -0.460", "H 2.670 0.046 -2.302", "H 1.163 0.098 -1.901"], "the products' complex": ["O 1.360 -1.505 -4.279", "Si 0.991 -0.742 -2.874", "O 0.086 0.589 -3.147", "O 2.463 -0.345 -2.287", "O 0.183 -1.799 -1.916", "Al -1.491 0.936 0.207", "O -0.109 1.989 0.465", "O -2.781 1.156 1.377", "O -1.919 1.069 -1.491", "O -0.994 -0.810 0.327", "N -0.511 -1.428 1.482", "O 2.218 -0.990 1.609", "O -2.115 -0.341 3.503", "O 2.343 1.157 -0.053", "H 0.630 -1.855 -4.810", "H -0.694 0.776 -2.547", "H 2.468 0.241 -1.487", "H -0.100 2.530 1.266", "H -3.132 2.047 1.513", "H -0.255 -1.455 -1.098", "H -2.696 0.581 -1.797", "H -1.035 -1.092 2.334", "H 0.526 -1.249 1.591", "H -0.659 -2.441 1.390", "H 2.367 -0.184 1.055", "H 2.535 -0.755 2.494", "H -2.449 0.316 2.835", "H -1.627 0.182 4.157", "H 1.427 1.532 0.123", "H 2.968 1.889 0.058"]}, "run_times": ["search by a learned potential (OrbMol-v2) plus a model of solvation (30 atoms): 800 s on 32 vCPUs (Intel Xeon).", "convergence of saddles, with the descents to their ends, by B3LYP-D4 in C-PCM water, in PySCF, 9 runs (30 atoms): 379 to 1,239 s each on 16 vCPUs (AMD EPYC, Intel Xeon).", "relaxation of the lowest candidates by B3LYP-D4 in C-PCM water, in PySCF, 4 runs (30 atoms): 537 to 680 s each on 16 vCPUs (AMD EPYC).", "search by a learned potential (OrbMol-v2) plus a model of solvation, 9 runs (5 to 30 atoms): 11 to 2,277 s each on 16 vCPUs (AMD EPYC, Intel Xeon).", "vibrations by B3LYP-D4 in C-PCM water, in PySCF, 8 runs (30 atoms): 575 to 939 s each on 32 vCPUs (AMD EPYC).", "def2-TZVPD single points in PySCF, in four functionals in SMD water, and in ωB97M-V also in C-PCM and a vacuum, 13 runs (30 atoms): 769 to 1,272 s each on 8 vCPUs (AMD EPYC, Intel Xeon).", "relaxation of the lowest candidates by B3LYP-D4 in C-PCM water, in PySCF (16 atoms): 190 s on 8 vCPUs (AMD EPYC).", "vibrations by B3LYP-D4 in C-PCM water, in PySCF (16 atoms): 237 s on 16 vCPUs (AMD EPYC).", "relaxation of the lowest candidates by B3LYP-D4 in C-PCM water, in PySCF, 6 runs (5 to 14 atoms): 19 to 155 s each on 4 vCPUs (AMD EPYC).", "vibrations by B3LYP-D4 in C-PCM water, in PySCF, 6 runs (5 to 14 atoms): 11 to 201 s each on 4 vCPUs (AMD EPYC, Intel Xeon).", "def2-TZVPD single points in PySCF, in four functionals in SMD water, and in ωB97M-V also in C-PCM and a vacuum, 7 runs (5 to 16 atoms): 28 to 324 s each on 4 vCPUs (AMD EPYC, Intel Xeon).", "search by a learned potential (OrbMol-v2) plus a model of solvation, 2 runs (5 to 9 atoms): 72 to 208 s each on 4 vCPUs (AMD EPYC)."]}